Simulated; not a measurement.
{"formula": "DyReB4", "space_group": "Pbam", "property": "orbital make-up of the electronic states", "method": {"name": "r²SCAN, with Löwdin's projections of the states", "program": "our DFT code", "known_error": "In our tests on 61 crystals, our DFT code and VASP agreed within 0.05 eV on a centre and 1 point on a share nine times in ten, but another choice of orbitals often changes a share by 10 to 60% of itself, and typically moves a centre by 0.1 eV, or by 0.3 for an early metal's d and 0.7 for a metal's p."}, "notes": ["Our DFT code projects the states on free atoms' orbitals, made orthogonal by Löwdin's method, and our own script averages over energy, so counts and shares are approximate.", "A shell's centre is the mean energy of the middle 80% of its filled states, over all its element's atoms, and its marks are the means around their 10% and 90% points. Its count includes its share of the bonds, so a formally empty shell has one too.", "Energies are from the Fermi level, and states are counted down to −12 eV, or −17 for Dy 5d and B 2p. A shell may have gaps between its marks, so its centre is a mean and needn't be a level. Weight in a distant band can pull a mark far out, and the centre too.", "Densities of states are of both spins, and are converged to about 5%, except beside narrow peaks and in dips. Those at the Fermi level are averaged over about 0.1 eV, so beside a steep edge they take in its tail.", "The rest of the states lies in shells that aren't named, such as most elements' outer s, or in no orbital, as between the atoms. Most metals' empty p shells aren't projected on, so their neighbours' counts and shares take in part of that weight.", "The d shell of Dy is wide enough to take in part of the neighbours' states, so its weight in the filled states and at the Fermi level can be too high.", "These states are calculated without spin–orbit coupling, which would split Re 5d.", "The remaining notes are on the crystal's structure and ground state.", "Dy is calculated as trivalent, with its 4f electrons held in the core, so their moment and levels are left out. Its PAW file is pslibrary's, regenerated with an added f projector that was set by agreement with VASP.", "The ground state's values with spin–orbit coupling are our DFT code's without it, plus the changes that VASP finds in r²SCAN, since our DFT code can't add it with our PAW files that hold 4f electrons in the core."], "structure": {"cell": {"a": 5.957, "b": 11.523, "c": 3.606}, "sites": [["Dy", "4g", 0.1261, 0.1502, 0], ["Re", "4g", 0.1324, 0.4131, 0], ["B", "4h", 0.0231, 0.6919, 0.5], ["B", "4h", 0.1138, 0.5473, 0.5], ["B", "4h", 0.137, 0.9686, 0.5], ["B", "4h", 0.2132, 0.8154, 0.5]], "relaxed_in": "r²SCAN", "starting_structure": "a calculated one from the Materials Project"}, "values": {"filled_shells": {"Dy 5d": {"electrons_per_atom": 2.1, "centre_eV": -4.38, "lower_mark_eV": -10.0, "upper_mark_eV": -1.3}, "Re 5d": {"electrons_per_atom": 5.7, "centre_eV": -3.72, "lower_mark_eV": -7.8, "upper_mark_eV": -0.9}, "B 2p": {"electrons_per_atom": 2.5, "centre_eV": -5.07, "lower_mark_eV": -9.9, "upper_mark_eV": -2.2}}, "states_at_the_fermi_level_per_eV_per_atom": 0.25, "mean_states_per_eV_per_atom_in_ranges_from_the_fermi_level": {"−1.5 to 0 eV": 0.16, "−0.3 to 0 eV": 0.21, "0 to 0.3 eV": 0.33, "0 to 1.5 eV": 0.24}, "shares_at_the_fermi_level_percent": {"Re 5d": 58, "B 2p": 22, "Dy 5d": 17, "the rest": 4}, "states_at_the_fermi_level_per_eV_per_atom_of_its_element": {"Dy 5d": 0.25, "Re 5d": 0.88, "B 2p": 0.083}}, "ground_state": {"method": "r²SCAN", "program": "our DFT code", "energy_above_hull_meV_per_atom": 0, "magnetic_order_without_4f_moments": "none"}, "notes_on_the_results": {"notes": ["Within 1.5 eV of the Fermi level the density of states, per eV and atom and averaged over about 0.1 eV, is highest (0.46) at the lower end of that range. Within 1.5 eV of the Fermi level it is lowest (0.003) at −0.90 eV."]}, "run_times": {"this_property": ["Our DFT code, r²SCAN single point with density of states (24 atoms, 180 k-points, 1,188-point k-mesh for the density of states): 46 s on 16 vCPUs (AMD EPYC)."]}}